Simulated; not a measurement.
{"guest": "Ga", "face": "Pd(111)", "about": "Ga in place of Pd, from the face inwards. That bears on whether it gathers at the face of a growing film of Pd, or is buried in it.", "method": "Plane-wave PAW DFT in VASP 6.6.1, with its usual datasets at 450 eV. rev-vdW-DF2 made the structures, from the proposals of the learned potential PET-MAD. RPBE, BEEF-vdW and r²SCAN+rVV10 are single points on those, with all lengths scaled to each one's own lattice. The face is an ideal one, in a small cell with no other defect, and energies are electronic unless they say otherwise. The slab is Pd54, 11.3 Å thick with its lowest 18 atoms held, in a cell of 0.60 nm² by 24.8 Å. Its k-mesh is 3×3 for structures and 4×4 shifted for energies, which are extrapolated from a Gaussian smearing of 0.2 eV, and have a dipole correction. The slab's runs have no spin, and each state was tested for a magnet from one start in rev-vdW-DF2. Against rev-vdW-DF2's, lengths are +1.8% in RPBE, +1.8% in BEEF-vdW, -0.3% in r²SCAN+rVV10. The guest is counted from GaH3 less 3/2 H2, in the gas, and the atom that it replaces from solid Pd.", "search": "One Pd atom was replaced in each of 3 of its planes. At each site, PET-MAD relaxed 32 starts up to 1.5 Å off the site, and DFT the lowest one or two that stayed within 2.4 Å of it and left the other atoms on theirs. Any structure in which whole planes of the film had slid was set aside, even if lower, since these values are for the unfaulted film. The guest may be lower between the atoms, on top of the face, or where a neighbour has filled the site, none of which is sought here, and nor is any barrier.", "known_errors": ["Our check against measurements, mostly quoted ones, had only lone atoms in pure metals, with no halogen and only two on a lattice site. It added the interstitials' zero-point energies. For the deepest H's energy against the enthalpy of solution in the bulk, in 14 cases (H), rev-vdW-DF2 was off by a mean 0.11 eV (24% of their mean size), and by 21% in the changes between them, which met our mark. The first figure is 42% in RPBE, 52% in BEEF-vdW and 23% in r²SCAN+rVV10. For the face's state against the deepest, beside the enthalpy of segregation, in 15 cases (C, S, Si and H), rev-vdW-DF2 was off by a mean 0.29 eV (23% of their mean size), and by 56% in the changes between them, which missed our mark. The first figure is 25% in RPBE, 25% in BEEF-vdW and 30% in r²SCAN+rVV10. Those on a lattice site were off by 0.70 eV (50%) and 0.75 eV (79%), against measurements that we had marked beforehand as weak.", "In random samples, the differences between a case's states and tops moved by a mean 0.01 eV (1% of their mean size) and at most 0.10 eV, in 174 cases, with two more k-points each way in rev-vdW-DF2. Lone atoms' formation energies then moved by a mean 0.01 eV (1% of their mean size) and at most 0.14 eV, in 171 cases. The Bader charges' grid wasn't tested.", "Our DFT code, a second code with its own datasets, differed on the energies between states and tops by a mean 0.02 eV (1% of their mean size) and at most 0.14 eV, in 122 cases, and in r²SCAN+rVV10 by a mean 0.02 eV (1% of their mean size) and at most 0.15 eV, in 122 cases. It didn't repeat the formation energies.", "On lattice sites, a larger slab moved those differences in rev-vdW-DF2 by a mean 0.11 eV (13% of their mean size) and at most 0.53 eV, in 18 cases, and the formation energies by a mean 0.09 eV (5% of their mean size) and at most 0.59 eV, in 20 cases.", "Between the atoms, a larger slab moved those differences in rev-vdW-DF2 by a mean 0.08 eV (4% of their mean size) and at most 0.37 eV, in 9 cases, and the formation energies by a mean 0.05 eV (4% of their mean size) and at most 0.20 eV, in 9 cases.", "With three times the starts, on the same potential, 1 of 119 states and 1 of 15 tops were new or over 0.05 eV lower."], "sites": [{"site_under_the_outermost_atoms_Å": 0.0, "the_guest_lies": "in the site", "formation_energy_eV": {"rev-vdW-DF2": -3.72, "RPBE": -3.26, "BEEF-vdW": -3.51, "r²SCAN+rVV10": -3.87, "range": "0.61 eV, 17% of their mean size", "signs": "agree"}, "energy_over_that_at_4.5_Å_eV": {"rev-vdW-DF2": -0.14, "RPBE": -0.04, "BEEF-vdW": -0.09, "r²SCAN+rVV10": -0.11, "range": "0.10 eV, of values near zero", "signs": "agree"}, "in_rev-vdW-DF2": {"move_off_the_site_Å": 0.12, "height_over_the_clean_face's_outermost_atoms_Å": -0.12, "nearest_neighbours_Å": {"Pd": [2.65, 2.65, 2.65, 2.73, 2.73, 2.73, 2.73, 2.74, 2.74]}, "bader_charge_e": 0.6, "largest_move_of_a_film_atom_Å": 0.04, "it_and_its_neighbours_Å": "Ga 0.00 0.00 -0.12; Pd 1.38 0.80 -2.24; Pd -1.38 0.80 -2.24; Pd 0.00 -1.60 -2.24; Pd 2.73 0.00 0.02; Pd 1.36 2.37 0.02; Pd 1.37 -2.36 0.02; Pd -1.37 2.37 0.02; Pd -1.37 -2.36 0.02; Pd -2.73 0.00 0.02"}}, {"site_under_the_outermost_atoms_Å": 2.3, "the_guest_lies": "in the site", "formation_energy_eV": {"rev-vdW-DF2": -3.67, "RPBE": -3.31, "BEEF-vdW": -3.5, "r²SCAN+rVV10": -3.86, "range": "0.55 eV, 15% of their mean size", "signs": "agree"}, "energy_over_that_at_4.5_Å_eV": {"rev-vdW-DF2": -0.1, "RPBE": -0.09, "BEEF-vdW": -0.08, "r²SCAN+rVV10": -0.1, "range": "0.02 eV, of values near zero", "signs": "agree"}, "in_rev-vdW-DF2": {"move_off_the_site_Å": 0.06, "height_over_the_clean_face's_outermost_atoms_Å": -2.2, "nearest_neighbours_Å": {"Pd": [2.68, 2.69, 2.69, 2.74, 2.74, 2.74, 2.74, 2.74, 2.74, 2.77, 2.77, 2.77]}, "bader_charge_e": 0.74, "largest_move_of_a_film_atom_Å": 0.04, "it_and_its_neighbours_Å": "Ga 0.00 0.00 -2.20; Pd -1.37 -0.79 -0.03; Pd 1.37 -0.79 -0.03; Pd 0.00 1.58 -0.03; Pd -1.37 -2.37 -2.27; Pd -1.37 2.37 -2.27; Pd 1.37 2.37 -2.27; Pd 1.37 -2.37 -2.27; Pd -2.74 0.00 -2.27; Pd 2.74 0.00 -2.27; Pd 1.36 0.79 -4.48; Pd 0.00 -1.58 -4.48; Pd -1.37 0.79 -4.48"}}, {"site_under_the_outermost_atoms_Å": 4.5, "the_guest_lies": "in the site", "formation_energy_eV": {"rev-vdW-DF2": -3.57, "RPBE": -3.22, "BEEF-vdW": -3.42, "r²SCAN+rVV10": -3.77, "range": "0.55 eV, 16% of their mean size", "signs": "agree"}, "in_rev-vdW-DF2": {"move_off_the_site_Å": 0.0, "height_over_the_clean_face's_outermost_atoms_Å": -4.51, "nearest_neighbours_Å": {"Pd": [2.72, 2.72, 2.72, 2.73, 2.74, 2.74, 2.74, 2.74, 2.74, 2.74, 2.74, 2.74]}, "bader_charge_e": 0.71, "largest_move_of_a_film_atom_Å": 0.04, "it_and_its_neighbours_Å": "Ga 0.00 0.00 -4.51; Pd -1.37 -0.79 -2.29; Pd 0.00 1.58 -2.29; Pd 1.37 -0.79 -2.29; Pd 1.37 0.79 -6.74; Pd -1.37 0.79 -6.74; Pd 0.00 -1.58 -6.74; Pd -2.74 0.00 -4.51; Pd -1.37 -2.37 -4.51; Pd 1.37 -2.37 -4.51; Pd 1.37 2.37 -4.51; Pd -1.37 2.37 -4.51; Pd 2.74 0.00 -4.51"}}], "run_times": ["rev-vdW-DF2 single points on a crystal at several volumes in VASP (1 atoms): 374 s on 16 vCPUs (AMD EPYC).", "RPBE single points on a crystal at several volumes in VASP (1 atoms): 25 s on 16 vCPUs (AMD EPYC).", "BEEF-vdW single points on a crystal at several volumes in VASP (1 atoms): 225 s on 16 vCPUs (Intel Xeon).", "r²SCAN+rVV10 single points on a crystal at several volumes in VASP (1 atoms): 84 s on 16 vCPUs (AMD EPYC).", "a search with the learned potential PET-MAD, 4 runs (54 atoms): 36 to 71 s each on 16 vCPUs (AMD EPYC).", "rev-vdW-DF2 relaxation of a slab in VASP, with the learned potential PET-MAD choosing the steps, 5 runs (54 atoms): 605 to 777 s each on 16 vCPUs (AMD EPYC, Intel Xeon).", "rev-vdW-DF2 single point on a slab in VASP, with Bader's charges by critic2, 4 runs (54 atoms): 607 to 716 s each on 16 vCPUs (AMD EPYC).", "RPBE, BEEF-vdW and r²SCAN+rVV10 single points on a slab in VASP, 4 runs (54 atoms): 3,071 to 5,994 s each on 16 vCPUs (AMD EPYC).", "rev-vdW-DF2 test for spin in VASP, 4 runs (54 atoms): 1,573 to 2,431 s each on 16 vCPUs (AMD EPYC, Intel Xeon).", "rev-vdW-DF2 relaxation of a molecule, and its single points in four functionals, in VASP, 2 runs (2 to 4 atoms): 132 to 321 s each on 16 vCPUs (AMD EPYC)."]}